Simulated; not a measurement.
{"material": "amorphous B₆₃Sr₃₇ oxide", "family": "silicate glasses and oxynitrides", "design": {"base": "B", "second": "Sr", "second_percent": 37, "third": null, "third_percent": 0, "fourth": null, "fourth_percent": 0, "nitrogen": 0}, "nominal_atomic_percent": {"B": 27.21, "O": 56.8, "Sr": 15.98}, "method": "One cell of this glass, which learned potentials quenched from the melt and DFT then relaxed. One cell's values scatter about the glass's. Springs kept the hot anions from pairing. So fast a quench leaves more disorder than a real glass has, and the composition may really crystallise or unmix. VASP then calculated the cells in r²SCAN+rVV10 at one k-point, without spin. A cell counts as relaxed if no force is over 0.15 eV/Å. A learned potential proposes how the ions follow a strain or a field, and directions in which it slides are pinned. That can leave one cell's modulus a fifth too high. The moduli are Voigt's averages, an upper bound. Neighbours are counted within 1.32 times the cation's usual distance to its three nearest anions, and their means are over the cations. The mean bond length averages each kind of bond's median. The formation energy is from the elements' crystals and molecules, whose runs had their own cutoff and k-meshes, with no correction. The electrons' responses are plain r²SCAN's. The spectrum is of independent electrons on a finer mesh, with the empty bands raised by HSE06's shift. Tauc's line is fitted where α is 30,000 to 200,000 per cm, and no gap is given where it ends well below the cells' lowest transitions. The index is at 633 nm, from ε∞ in a finite field, with that spectrum's dispersion.", "check_against_measurements": {"summary": "Against measurements on dense films and bulk glasses of oxides and oxynitrides, this method's mean error, and its root-mean-square error in a change, were: density 1% low and 5% (45 cases); Young's modulus 18% low and 21% (29 cases); index 1% high and 3% (34 cases); dielectric constant κ 3% low and 37% (76 cases); Tauc gap 13% low and 23% (31 cases, and 1 with no value). Over amorphous materials of all sorts, they were 1% high and 2% for 50 bond lengths, and 1% high and 13% for 53 coordination numbers. No formation energy or thermal conductivity was compared.", "properties": {"density": {"bar": "met", "least_change_taken_as_resolved": "12%"}, "Young's modulus": {"bar": "missed, with an error in a change of 21% (23% among films), against a bar of 11% and 64% for predicting no change", "least_change_taken_as_resolved": "26%"}, "refractive index": {"bar": "missed, with an error in a change of 4.1% among films, against a bar of 3.5% and 19% for predicting no change", "least_change_taken_as_resolved": "7%"}, "dielectric constant κ": {"bar": "missed, with an error in a change of 37% (45% among films), against a bar of 15% and 90% for predicting no change", "least_change_taken_as_resolved": "57%"}, "Tauc gap": {"bar": "missed, with an error in a change of 23%, against a bar of 9% and 39% for predicting no change", "least_change_taken_as_resolved": "26%"}, "mean bond length": {"bar": "missed, with an error in a change of 2.7% among films, against a bar of 2% and 22% for predicting no change", "least_change_taken_as_resolved": "4%"}, "mean coordination number": {"bar": "missed, with an error in a change of 13% (15% among films), against a bar of 10% and 69% for predicting no change", "least_change_taken_as_resolved": "17%"}}}, "atoms_in_the_cell": {"B": 26, "O": 55, "Sr": 16}, "density_g_per_cm3": 3.254, "youngs_modulus_gpa": 43.312, "mean_coordination": 4.619, "mean_bond_length_angstrom": 2.109, "formation_energy_ev_per_atom": -2.873, "bulk_modulus_gpa": 45.109, "shear_modulus_gpa": 16.162, "failures": [], "structure_from_the_learned_potential": {"cubic_cell_side_angstrom": 11.006, "positions_angstrom": {"B": [[5.596, 1.187, 9.735], [8.929, 2.398, 6.064], [7.733, 1.998, 10.793], [5.771, 8.988, 5.528], [10.621, 6.49, 5.965], [10.316, 7.669, 2.5], [6.157, 7.548, 1.331], [3.506, 2.112, 3.909], [2.396, 6.858, 9.509], [7.787, 1.757, 4.134], [7.394, 8.732, 9.829], [0.311, 9.991, 1.959], [3.935, 10.459, 5.407], [1.96, 9.668, 0.344], [3.834, 6.864, 1.857], [3.403, 4.444, 1.373], [10.124, 8.955, 6.054], [0.945, 0.392, 7.639], [3.62, 2.458, 9.451], [2.445, 10.999, 6.475], [8.364, 4.264, 0.567], [4.604, 5.804, 6.581], [1.538, 3.141, 2.709], [8.495, 6.488, 1.425], [8.859, 6.135, 10.087], [1.287, 3.502, 9.33]], "O": [[8.377, 9.51, 9.893], [3.567, 6.945, 9.067], [7.085, 6.523, 1.21], [10.292, 9.638, 4.917], [10.905, 0.244, 2.098], [4.882, 7.024, 0.962], [5.68, 5.493, 7.184], [0.008, 7.82, 6.303], [1.323, 4.096, 8.138], [8.979, 7.194, 2.568], [6.374, 1.671, 10.796], [9.246, 9.196, 7.064], [1.218, 6.797, 9.949], [0.247, 3.449, 2.692], [4.216, 1.282, 9.948], [1.475, 1.093, 6.491], [2.578, 10.165, 5.228], [9.332, 6.079, 6.072], [6.419, 7.974, 9.549], [0.314, 6.881, 2.831], [2.964, 5.768, 1.565], [7.405, 0.891, 3.19], [6.069, 0.623, 8.626], [8.143, 2.674, 7.135], [5.313, 8.686, 6.759], [2.267, 2.562, 9.763], [4.974, 9.926, 4.739], [0.579, 5.679, 5.472], [1.66, 9.642, 1.771], [2.064, 2.414, 3.782], [6.893, 8.527, 4.976], [1.897, 10.334, 7.671], [3.238, 9.481, 10.998], [7.966, 2.993, 0.786], [4.033, 1.214, 3.08], [10.876, 0.608, 8.34], [9.252, 6.852, 0.184], [8.25, 4.843, 10.304], [10.12, 2.978, 5.782], [6.38, 8.802, 1.68], [9.079, 6.511, 8.845], [4.137, 2.857, 4.846], [7.528, 3.095, 4.158], [0.896, 9.953, 10.569], [3.905, 0.31, 6.506], [4.346, 3.338, 8.738], [4.581, 4.122, 0.881], [8.545, 1.258, 5.264], [8.843, 5.003, 1.601], [2.403, 3.513, 1.678], [0.209, 3.65, 10.17], [3.533, 5.96, 5.944], [3.64, 7.628, 2.905], [8.712, 1.539, 10.074], [10.355, 8.981, 2.074]], "Sr": [[10.631, 8.59, 9.091], [5.642, 2.54, 6.763], [10.994, 0.946, 4.396], [0.526, 5.327, 0.933], [7.484, 7.361, 7.024], [4.225, 9.927, 2.206], [5.89, 2.62, 2.313], [0.054, 1.245, 10.834], [9.866, 4.274, 7.994], [8.428, 0.288, 8.018], [1.947, 7.616, 4.593], [9.544, 4.707, 4.023], [2.025, 3.829, 5.96], [5.374, 5.465, 9.96], [8.136, 9.592, 3.242], [4.234, 9.604, 8.761]]}}, "structure_relaxed_by_dft": {"cubic_cell_side_angstrom": 10.936, "positions_angstrom": {"B": [[5.541, 1.12, 9.714], [8.87, 2.38, 6.015], [7.667, 1.941, 10.768], [5.702, 8.874, 5.421], [10.583, 6.455, 5.947], [10.239, 7.626, 2.502], [6.115, 7.513, 1.271], [3.473, 2.128, 3.866], [2.377, 6.787, 9.404], [7.725, 1.725, 4.119], [7.345, 8.696, 9.79], [0.328, 9.918, 1.957], [3.939, 10.428, 5.347], [1.942, 9.556, 0.348], [3.823, 6.837, 1.852], [3.371, 4.417, 1.355], [10.077, 8.892, 6.019], [0.971, 0.412, 7.626], [3.579, 2.42, 9.409], [2.474, 0.039, 6.454], [8.307, 4.218, 0.576], [4.576, 5.825, 6.537], [1.492, 3.112, 2.683], [8.434, 6.44, 1.433], [8.796, 6.092, 10.029], [1.268, 3.512, 9.281]], "O": [[8.341, 9.455, 9.87], [3.541, 6.865, 8.935], [7.026, 6.47, 1.198], [10.282, 9.541, 4.862], [10.886, 0.252, 2.115], [4.834, 6.991, 0.913], [5.64, 5.448, 7.137], [0.047, 7.775, 6.325], [1.336, 4.145, 8.109], [8.9, 7.149, 2.583], [6.312, 1.585, 10.79], [9.163, 9.14, 6.996], [1.21, 6.746, 9.881], [0.195, 3.392, 2.633], [4.155, 1.239, 9.909], [1.516, 1.148, 6.502], [2.57, 10.164, 5.183], [9.288, 6.051, 6.043], [6.375, 7.94, 9.467], [0.309, 6.834, 2.825], [2.943, 5.737, 1.608], [7.302, 0.889, 3.162], [6.022, 0.542, 8.611], [8.08, 2.654, 7.09], [5.196, 8.551, 6.637], [2.222, 2.543, 9.709], [4.966, 9.889, 4.661], [0.601, 5.656, 5.415], [1.671, 9.529, 1.786], [2.035, 2.431, 3.781], [6.827, 8.399, 4.884], [1.928, 10.282, 7.64], [3.203, 9.337, 10.892], [7.887, 2.96, 0.81], [3.974, 1.218, 3.033], [10.812, 0.604, 8.303], [9.203, 6.808, 0.196], [8.181, 4.799, 10.241], [10.069, 2.956, 5.743], [6.364, 8.779, 1.568], [9.007, 6.478, 8.787], [4.148, 2.887, 4.765], [7.478, 3.072, 4.186], [0.857, 9.883, 10.543], [3.939, 0.337, 6.463], [4.325, 3.292, 8.693], [4.537, 4.096, 0.828], [8.505, 1.21, 5.229], [8.79, 4.963, 1.605], [2.371, 3.488, 1.664], [0.175, 3.658, 10.11], [3.513, 5.981, 5.888], [3.682, 7.611, 2.907], [8.653, 1.503, 10.04], [10.275, 8.93, 2.055]], "Sr": [[10.568, 8.533, 9.028], [5.62, 2.573, 6.698], [0.029, 0.934, 4.399], [0.527, 5.312, 0.927], [7.429, 7.304, 6.964], [4.23, 9.899, 2.132], [5.83, 2.664, 2.349], [0.055, 1.262, 10.805], [9.794, 4.238, 7.951], [8.367, 0.284, 7.972], [1.942, 7.622, 4.551], [9.486, 4.689, 4.003], [2.046, 3.852, 5.94], [5.353, 5.405, 9.863], [8.079, 9.55, 3.215], [4.231, 9.49, 8.69]]}}, "run_times": ["melt and quench on the learned potential PET-MAD-S 1.6 (with VASP's single points, to correct its pressure), 6 runs (97 to 102 atoms): 5,573 to 7,190 s each on 4 vCPUs (AMD EPYC).", "r²SCAN+rVV10 relaxation in VASP, 6 runs (97 to 102 atoms): 400 to 1,805 s each on 16 vCPUs (AMD EPYC, Intel Xeon).", "r²SCAN response to a field in VASP, 4 runs (97 to 102 atoms): 604 to 1,749 s each on 16 vCPUs (AMD EPYC, Intel Xeon).", "r²SCAN+rVV10 force constants in VASP, 4 runs (97 to 102 atoms): 419 to 858 s each on 16 vCPUs (AMD EPYC).", "r²SCAN+rVV10 elastic constants in VASP, 5 runs (97 to 102 atoms): 1,308 to 1,887 s each on 16 vCPUs (AMD EPYC, Intel Xeon).", "HSE06 levels in VASP, 4 runs (97 to 102 atoms): 102 to 195 s each on 16 vCPUs (AMD EPYC, Intel Xeon).", "r²SCAN optical spectrum in VASP, 4 runs (97 to 102 atoms): 403 to 975 s each on 16 vCPUs (AMD EPYC, Intel Xeon).", "r²SCAN+rVV10 elastic constants in VASP, with no result: 1,884 s on 16 vCPUs (AMD EPYC)."]}